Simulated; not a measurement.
{"formula": "TaMo7", "space_group": "Cmmm", "property": "orbital make-up of the electronic states", "method": {"name": "r²SCAN, with Löwdin's projections of the states", "program": "our DFT code", "known_error": "In our tests on 61 crystals, our DFT code and VASP agreed within 0.05 eV on a centre and 1 point on a share nine times in ten, but another choice of orbitals often changes a share by 10 to 60% of itself, and typically moves a centre by 0.1 eV, or by 0.3 for an early metal's d and 0.7 for a metal's p."}, "notes": ["Our DFT code projects the states on free atoms' orbitals, made orthogonal by Löwdin's method, and our own script averages over energy, so counts and shares are approximate.", "A shell's centre is the mean energy of the middle 80% of its filled states, over all its element's atoms, and its marks are the means around their 10% and 90% points. Its count includes its share of the bonds, so a formally empty shell has one too.", "Energies are from the Fermi level, and states are counted down to −17 eV. A shell may have gaps between its marks, so its centre is a mean and needn't be a level. Weight in a distant band can pull a mark far out, and the centre too.", "Densities of states are of both spins, and are converged to about 5%, except beside narrow peaks and in dips. Those at the Fermi level are averaged over about 0.1 eV, so beside a steep edge they take in its tail.", "The rest of the states lies in shells that aren't named, such as most elements' outer s, or in no orbital, as between the atoms. Most metals' empty p shells aren't projected on, so their neighbours' counts and shares take in part of that weight.", "These states are calculated without spin–orbit coupling, which would split Ta 5d."], "values": {"filled_shells": {"Ta 5d": {"electrons_per_atom": 3.9, "centre_eV": -2.66, "lower_mark_eV": -4.6, "upper_mark_eV": -1.0}, "Mo 4d": {"electrons_per_atom": 5.2, "centre_eV": -2.8, "lower_mark_eV": -4.6, "upper_mark_eV": -1.0}}, "states_at_the_fermi_level_per_eV_per_atom": 0.48, "mean_states_per_eV_per_atom_in_ranges_from_the_fermi_level": {"−1.5 to 0 eV": 0.74, "−0.3 to 0 eV": 0.48, "0 to 0.3 eV": 0.56, "0 to 1.5 eV": 0.82}, "shares_at_the_fermi_level_percent": {"Mo 4d": 79, "Ta 5d": 7, "the rest": 14}, "states_at_the_fermi_level_per_eV_per_atom_of_its_element": {"Ta 5d": 0.28, "Mo 4d": 0.43}}, "structure": {"cell": {"a": 6.337, "b": 8.956, "c": 4.479}, "sites": [["Ta", "2a", 0, 0, 0], ["Mo", "2b", 0.5, 0, 0], ["Mo", "4e", 0.25, 0.25, 0], ["Mo", "4h", 0.2529, 0, 0.5], ["Mo", "4j", 0, 0.249, 0.5]], "relaxed_in": "r²SCAN", "starting_structure": "a calculated one from the Alexandria database"}, "ground_state": {"method": "r²SCAN", "program": "our DFT code", "energy_above_hull_meV_per_atom": 7, "magnetic_order": "none"}, "notes_on_the_results": {"notes": ["Within 1.5 eV of the Fermi level the density of states, per eV and atom and averaged over about 0.1 eV, is highest (1.65) at the lower end of that range. Within 1.5 eV of the Fermi level it is lowest (0.39) at −0.35 eV."]}, "run_times": {"this_property": ["Our DFT code, r²SCAN single point with density of states (8 atoms, 392 k-points, 2,535-point k-mesh for the density of states): 37 s on 16 vCPUs (Intel Xeon)."]}}